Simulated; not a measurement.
{"property": "XPS core-level shifts at a defect", "host": "SiGe, ordered as zinc blende (the real alloy is random)", "formula": "SiGe", "space_group": "F-43m", "defect": "Zn on a site of Si", "symbol": "Zn_Si(-2)", "charge": -2, "series": ["Core-level shifts of the host's atoms around a guest on a site of Si in SiGe, ordered as zinc blende (the real alloy is random)"], "method": "Every value is calculated by DFT, and not measured, in the plane-wave PAW program VASP 6.6.1. The cell has 216 sites, on a lattice from r²SCAN in our DFT code, with one mean-value k-point, a cutoff of 410 eV, a finer grid for the density than usual and the PAW files Ge_GW, Si_GW and Zn. The Ge that gets a hole has Ge_d_GW instead, whose d shell is in the valence, both with the hole and without, but not in the relaxation or the table of atoms. The start is the lowest state of this charge in an earlier search of many sites, shapes and spins, in r²SCAN and HSE06. Its relaxation is in the meta-GGA r²SCAN, as a closed shell. That state's bonds, charges and core levels are used to choose at most three atoms, within 5.5 Å of the defect. On that structure, r²SCAN, the screened hybrid HSE06 and the GGA PBEsol give each one's binding energy as the difference of two total energies (ΔSCF), without and with a whole core hole. Its electron leaves the cell, the valence electrons relax, and the atoms and the other core electrons are held. The hole has no spin, and there is no spin–orbit coupling. Such an energy holds a constant of the PAW file, so only its shift is given, from a reference in the same supercell. Our own code aligns each cell with the perfect one by its far atoms' core levels, and takes out the potential of a charged defect's images, as Kumagai and Oba's point charges (Phys. Rev. B 89, 195205) in the crystal's calculated static permittivity. Bader charges are from critic2, with the smooth valence density summed in the whole density's basins, so they can differ from all-electron ones. The warm-ups start from neutral atoms' density, which in a charged cell draws a harmless warning from VASP's mixer (BRMIX).", "definitions": "A positive shift is to a higher binding energy. It's that between two peaks of one sample, with one Fermi level, in the limit of few defects. A defect that moves the Fermi level also moves all the peaks together, which isn't counted. A charged defect's own potential is counted, with no screening by free carriers or by a nearby defect of the other sign. The initial-state part is from the Kohn–Sham core level in the ground state, and the screening part is the rest, which is negative where the electrons screen the hole better than at the reference. The final state is the one that an SCF with a closed shell reached, and there are no satellites, widths or intensities. Few atoms lie beside a dilute defect, so a shift doesn't show that its peak could be seen. A small v is a vacancy.", "lab_check": "This method missed its lab check, whose mark was a mean miss of 25%. On 36 shifts of a host's atom with one or two known bonds changed, r²SCAN's mean miss was 0.63 eV, or 56% of the measured shifts' mean size (59% in HSE06 and 52% in PBEsol). Of the 34 that were measured at 0.3 eV or more, it gave 33 the right sign and 1 almost no shift, but it gave the smaller shift of Si–H in silicon the wrong sign. All are lines of O, C, Si, Ge or As, so no metal's line was checked, and none was measured at a lone defect in a bulk crystal. They are of the same bond at a surface, at an interface or in a film, where its strain, screening and charge differ. Our shift was too large in 13 of the 14 where our defect was charged (mostly O–H), and too small in 15 of the 22 where it was neutral. On 6 shifts between two forms of a guest, mostly in heavily doped or implanted samples, r²SCAN's mean miss was 2.55 eV (89%), with every sign right. Most of that miss is from two shifts in SiO₂ between forms of opposite charge, which it made about 2.5 times too large.", "known_error": "In our tests in r²SCAN, a cell about twice as large moved 35 shifts at 16 charged defects by a mean 0.02 eV (1.5% of their mean size) and at most 0.08, and 12 shifts at 6 neutral ones by a mean 0.04 eV (6%) and at most 0.15, at a deep defect in silicon. A cutoff of 600 eV with harder PAW files for the light elements moved 20 shifts by a mean 0.01 eV (0.7%). Like atoms' core levels in the perfect cells differ by up to 0.04 eV, and mostly by under 0.01, so a shift of under 0.1 eV means little. Searching 47 defects again, with three times the random moves, found a state that was over 0.1 eV lower at 5 of their 154 stable charges (3%), all in oxides.", "notes": ["Zn's own line isn't given, as this defect is the reference for Zn's other forms in this crystal.", "With one k-point, atoms that should be alike beside a deep defect in silicon can differ in their places and shifts, and the most shifted of them is the one given. This host's narrow gap probably gives it the same error.", "In our tests on a few gas molecules, the frozen core of this PAW file for Si made Si 2p shifts about 10% larger than all-electron ΔSCF's in PySCF with bonds to F or Cl, and about 20% with bonds to O."], "lines": [{"line": "Ge 2p", "atom": "Ge3", "which": "the Ge whose bonds the defect changes most, or one of several such, which is on or near a site of its own, 2.4 Å from the nearest part of the defect", "neighbours_in_r²SCAN": "1 Zn at 2.38 Å and 3 Si at 2.38 Å", "against": "the line of Ge in the perfect crystal", "shift_eV": {"r²SCAN": -1.16, "HSE06": -1.18, "PBEsol": -1.06}, "agreement_between_methods": "The three methods agree on the sign. They span 0.12 eV, or 11% of their mean size.", "parts_in_r²SCAN_eV": {"initial_state": -1.14, "screening": -0.02}, "alignment_and_images_included_in_r²SCAN_eV": -0.39, "reference_sites_in_r²SCAN": [{"neighbours": "4 Si at 2.40 Å", "Bader_charge_e": -0.35}], "shift_in_r²SCAN_in_a_cell_of_512_sites_eV": -1.16}, {"line": "Si 2p", "atom": "Si6", "which": "of the Si at and around the defect, the one with the largest initial-state shift, which is on or near a site of its own, 3.9 Å from the nearest part of the defect", "neighbours_in_r²SCAN": "4 Ge at 2.38 to 2.41 Å", "against": "the line of Si in the perfect crystal", "shift_eV": {"r²SCAN": -0.59, "HSE06": -0.6, "PBEsol": -0.55}, "agreement_between_methods": "The three methods agree on the sign. They span 0.05 eV, or 9% of their mean size.", "parts_in_r²SCAN_eV": {"initial_state": -0.58, "screening": -0.01}, "alignment_and_images_included_in_r²SCAN_eV": -0.38, "reference_sites_in_r²SCAN": [{"neighbours": "4 Ge at 2.40 Å", "Bader_charge_e": 0.35}], "shift_in_r²SCAN_in_a_cell_of_512_sites_eV": -0.58}], "structure_in_r²SCAN": {"shape": "One Zn lies on a 4-fold site of Si, with 4 Ge at 2.38 Å.", "largest_force_eV_per_Å": 0.03, "triplet_above_the_closed_shell_at_this_structure_and_k_point_eV": 0.94, "nearest_and_most_shifted_atoms": {"columns": "atom, x, y and z (Å from the defect's middle), and initial-state shift (eV; Ge 2p and Si 2p) from its own site in the perfect crystal, or for one of the defect's own atoms from its reference. The initial-state shifts of Ge are rough here, with the d shell frozen, which has moved them by up to 0.6 eV, or more than their size", "rows": ["Zn1 0.000 0.000 0.000 –", "Ge2 -1.369 -1.384 -1.370 -1.20", "Ge3 1.383 1.369 -1.371 -1.20", "Ge4 -1.372 1.368 1.383 -1.20", "Ge5 1.374 -1.377 1.375 -1.17", "Si6 -2.765 2.762 0.043 -0.58", "Si7 0.043 2.762 -2.765 -0.58", "Si8 -2.764 -0.045 -2.765 -0.58", "Si9 2.770 -0.040 2.770 -0.58", "Si10 -0.035 2.767 2.774 -0.58", "Si11 2.769 -2.772 0.038 -0.58", "Si12 2.775 2.767 -0.035 -0.58", "Si13 0.037 -2.773 2.770 -0.58", "Si14 2.774 0.032 -2.770 -0.58", "Si15 -2.769 -2.776 -0.035 -0.58", "Si16 -2.770 0.032 2.775 -0.58", "Si17 -0.035 -2.776 -2.769 -0.58"]}, "primitive_cell_Å": ["2.7734 -2.7734 0.0000", "-2.7734 0.0000 -2.7734", "2.7734 2.7734 0.0000"], "supercell_matrix": [[3, 6, 3], [3, 0, 3], [3, 0, -3]], "nearest_image_Å": 16.6}, "run_times": ["r²SCAN relaxation in VASP, with core levels and a triplet's single point (216 atoms): 1,503 s on 16 vCPUs (AMD EPYC).", "r²SCAN relaxation of the perfect cell in VASP, with core levels (216 atoms): 697 s on 16 vCPUs (AMD EPYC).", "r²SCAN single point in VASP, and its Bader charges in critic2, 2 runs (216 atoms): 859 to 1,130 s each on 16 vCPUs (AMD EPYC).", "r²SCAN single points without a core hole and with each, in VASP, from a semilocal warm-up, 4 runs (216 atoms): 925 to 1,357 s each on 16 vCPUs (AMD EPYC, Intel Xeon).", "HSE06 single point without a core hole, in VASP, from a semilocal warm-up, 4 runs (216 atoms): 1,631 to 2,439 s each on 16 vCPUs (AMD EPYC, Intel Xeon).", "HSE06 single point with a core hole, in VASP, from a semilocal warm-up, 4 runs (216 atoms): 1,538 to 2,646 s each on 16 vCPUs (AMD EPYC, Intel Xeon).", "PBEsol single points without a core hole and with each, in VASP, from a semilocal warm-up, 4 runs (216 atoms): 280 to 630 s each on 16 vCPUs (AMD EPYC, Intel Xeon).", "PBEsol single point without a core hole, in VASP, from a semilocal warm-up (216 atoms): 227 s on 16 vCPUs (Intel Xeon).", "r²SCAN relaxation in VASP, with core levels and a triplet's single point (512 atoms): 3,809 s on 32 vCPUs (Intel Xeon).", "r²SCAN relaxation of the perfect cell in VASP, with core levels (512 atoms): 1,633 s on 32 vCPUs (Intel Xeon).", "r²SCAN single points without a core hole and with each, in VASP, from a semilocal warm-up, 4 runs (512 atoms): 3,067 to 4,148 s each on 32 vCPUs (AMD EPYC)."]}